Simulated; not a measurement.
{"formula": "CrAs", "space_group": "P6_3/mmc", "property": "surface energy and work function", "of": {"face": "(1 0 -1 1)", "termination": "half a plane of Cr, with As at 1.16 Å beneath it as cut"}, "method": {"name": "r²SCAN on a slab", "program": "dft", "known_error": "In our r²SCAN tests on four faces of Fe and Ni, work functions were 0.25 to 1.0 eV too low, and Fe's mean surface energy matched measurement; other magnets' are untested."}, "notes": ["The slab was started in the crystal's magnetic order, and no other was tried at the face.", "The surface stress is rough: in our test on one face of a metal, it went from 0.8 to 1.9 N/m with the mesh and the thickness.", "The moments are sizes, for each element's outermost atoms, however deep those lie. Each is within a sphere whose radius is about 0.4 of its atom's shortest bond, so a change in that bond at the face changes the value by that alone.", "The cut leaves half of one plane on each side, and a face that ends in a whole plane can have very different values.", "The cut breaks 20.9 Cr–As (2.56 Å) and 4.2 Cr–Cr (2.73 Å) bonds per nm², for the two new faces together.", "The slab is bare and stoichiometric. A learned potential (PET-OMat) chose its cut and starting positions, from which r²SCAN relaxed it, with its middle held. A reconstruction may have been missed, and no other thickness was tried.", "The remaining notes are on the crystal's structure and ground state.", "r²SCAN can give a metal moments that are too large, or that the real one lacks, and can choose the wrong order.", "r²SCAN's large moments on Cr made several metals' volumes over 5% too large in our tests."], "caution": "The crystal's structure or ground state is in some doubt; see the notes after the results.", "values": {"surface_energy_J_per_m2": 1.4, "work_function_eV": 4.32, "tensile_surface_stress_averaged_over_directions_N_per_m": 0.3, "outer_atoms_move_out_from_slab_middle_A": {"Cr": -0.36}, "moment_within_spheres_of_topmost_atoms_μB": {"Cr": 3.4}, "their_moment_within_spheres_in_the_crystal_μB": {"Cr": 2.83}}, "structure": {"cell": {"a": 3.759, "c": 5.46}, "sites": [["Cr", "2a", 0, 0, 0], ["As", "2c", "1/3", "2/3", 0.25]], "relaxed_in": "r²SCAN", "starting_structure": "a measured one from the Crystallography Open Database", "slab": {"atoms": 32, "thickness_A": 11.2, "surface_cell": {"a": 6.63, "b": 7.52, "gamma": 73.5}}}, "ground_state": {"method": "r²SCAN", "program": "dft", "energy_above_hull_meV_per_atom": 0, "magnetic_order": "antiferromagnetic"}, "notes_on_the_results": {"notes": ["Another cut of this face gives 1.46 J/m², as the mean of its two sides.", "The remaining notes are on the crystal's structure and ground state.", "Its volume ends 7% larger than in the measured structure from which it began, which is beyond the usual error.", "The crystal's relaxation began in space group Pnma with 8 atoms in the primitive cell, and ended within 0.03 Å of the higher symmetry of space group P6_3/mmc."]}, "run_times": {"this_property": ["The learned potential PET-OMat, first guess at the structure, which DFT may not use (8 atoms): 6 s on 4 vCPUs (AMD EPYC).", "The learned potential PET-OMat, screening and relaxations of candidate slabs, 4 runs (at most 96 atoms): from 28 s (1 face) to 2.5 min (13 faces) on 16 vCPUs, summing to 5.0 min.", "r²SCAN relaxation in a fixed cell, 5 runs (spin-polarised, cell with vacuum): from 36 s (16 atoms, 70 k-points, 4 steps) to 2.9 min (32 atoms, 30 k-points, 5 steps) on 16 vCPUs (AMD EPYC), summing to 7.6 min.", "r²SCAN single point, 8 runs (spin-polarised): from 27 s (8 atoms, 1,500 k-points) to 3.6 min (32 atoms, 72 k-points, cell with vacuum) on 16 vCPUs (AMD EPYC), summing to 10 min.", "Together these used 6.2 vCPU-hours.", "These runs were for 5 cuts of its faces together."]}}